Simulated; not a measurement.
{"formula": "Ba2Sc2O5", "space_group": "P4/mmm", "property": "band gap", "method": {"name": "HSE06, without phonons or spin–orbit coupling, but for the values that name the coupling", "program": "dft", "known_error": "In our tests on 150 semiconductors to which it gave 1 to 4 eV, HSE06 missed the measured gap by 0.3 eV on average, and was up to about 1 eV too narrow in ionic ones."}, "caution": "The crystal's structure or ground state is in some doubt; see the notes after the results.", "structure": {"cell": {"a": 4.143, "c": 8.227}, "sites": [["Ba", "1a", 0, 0, 0], ["Ba", "1b", 0, 0, 0.5], ["Sc", "2h", 0.5, 0.5, 0.2389], ["O", "1c", 0.5, 0.5, 0], ["O", "4i", 0, 0.5, 0.2791]], "relaxed_in": "r²SCAN", "starting_structure": "a calculated one from the Alexandria database"}, "values": {"band_gap_eV": 2.95, "gap_type": "direct", "valence_top_at": "M", "conduction_bottom_at": "M", "least_direct_gap_eV": 2.95, "band_gap_with_spin_orbit_eV": 2.95}, "ground_state": {"method": "r²SCAN", "program": "dft", "energy_above_hull_meV_per_atom": 48, "band_gap_eV": 1.92, "magnetic_order": "none"}, "notes_on_the_results": {"notes": ["Spin–orbit coupling doesn't change the gap in r²SCAN on this structure, and so is taken not to change HSE06's.", "The remaining notes are on the crystal's structure and ground state.", "Another structure of this formula, one from the Materials Project in space group Pbam, lies 29 meV per atom below the crystal."]}, "run_times": {"this_property": ["HSE06 single point (9 atoms, 64 k-points): 9 s on 16 vCPUs (AMD EPYC).", "r²SCAN+SOC single point with band energies (9 atoms, 64 k-points, with a search for the band edges over many further k-points): 8 s on 16 vCPUs (AMD EPYC).", "Together these used 4.5 vCPU-minutes.", "Of these, the runs added for a study of the band edges with spin–orbit coupling (methods run: r²SCAN+SOC) used 2.1 vCPU-minutes.", "A calculation may also rest on runs that weren't added for it."]}}